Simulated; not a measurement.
{"formula": "ZnInGaO4", "crystal": "ordered InGaZnO4", "space_group": "R3m", "property": "how much a point defect lowers the lattice thermal conductivity", "of": {"defect": "Mg on In's site", "site": "3a (0, 0, 0.2153)", "charge": 1, "unpaired_electrons": 0, "guest's_distance_from_that_site_in_r²SCAN_Å": 0.23, "masses_amu": {"Mg": 24.3, "In": 114.8}, "1e20_per_cm3_as_percent_of_the_atoms": 0.12}, "series": ["Defects on In's site in ordered InGaZnO4, at a charge of +1, as scatterers of heat", "Mg on In's site in ordered InGaZnO4, at each charge, as a scatterer of heat", "Mg on In's site in different crystals, at a charge of +1, as a scatterer of heat"], "method": {"programs": "VASP 6.6.1 for the forces, phono3py 4.13 for three-phonon scattering and the Boltzmann equation, FourPhonon 1.3 for four-phonon scattering, and our own scripts for the sum over the three lowest branches, isotope scattering (by Tamura's formula), relaxations, force constants and T-matrix", "steps": ["The defect's spin and starting structure were taken from a separate search of ours in VASP, among several structures.", "It was relaxed in r²SCAN in supercells of 63 and 175 sites, and from r²SCAN's structure in HSE06 and in PBEsol in 63, each at that method's own lattice constants, in a uniform background charge. Its distances and stretching constants are given for the large supercell in r²SCAN, and for the small one in the other two.", "In each of those, force constants were calculated for the guest and its first neighbours, and for any far-moved or spin-bearing atoms and their neighbours, by moves of ±0.02 Å, with symmetry used for equivalent atoms. In r²SCAN's small supercell that was done for the nearest 16 atoms, out to about the second neighbours, and every method takes the outer ones' part from there. HSE06 and PBEsol take the change from the small supercell to the large one from r²SCAN. Further out, to about 9 Å, the change in the force constants comes from the defect's strain and the pure crystal's third-order constants.", "Each phonon's rate of scattering is the T-matrix's, which holds to all orders for one defect in an endless crystal (after Mingo and others, 2010). It's averaged over the defect's orientations, multiplied by the concentration, and added to the phonon's other rates. A rate that is given for a frequency is a weighted mean over the phonons within about 12% of it, each scaled to it as the fourth power (or within about 20% and as the square, for the pure crystal's). So near a sharp resonance it can be far from the rate at that very frequency. Mass and bonds interfere, so their separate parts don't add up to the whole. A resonance here is a frequency at which one scattering channel's phase shift rises through an odd multiple of π/2, where that channel scatters as strongly as it can. It may be sharp or very broad, and is counted only if the shift goes on by at least 0.1π before it falls back. The shifts are found with the crystal's spectrum smoothed over about 0.2% of its highest frequency, so a resonance that needs a sharper feature of that spectrum, such as a flat band's edge, isn't counted. In 200 tests on coarser grids of frequencies and wavevectors, 96% gave the same result within 3%. In the others the lowest resonance moved by up to 60%, or was found on only one grid.", "The pure crystal was relaxed in each method, at 0 K and with no thermal expansion. HSE06's was relaxed in r²SCAN with the hybrid's change in the forces and stress added, as found in a supercell of 63 atoms.", "Its harmonic force constants come from moving each atom by ±0.02 Å, in r²SCAN in a supercell of 224 atoms. HSE06's and PBEsol's are those, plus the method's own difference from r²SCAN in 63 atoms. Each supercell has one k-point, away from Γ, and a cutoff of 420 eV. The dipoles' long-range part has VASP's Born charges in PBEsol, and the electronic permittivity in r²SCAN from our DFT code. It's multiplied by 1.07 in HSE06 and 0.89 in PBEsol, as fitted to their distant force constants.", "Its third- and fourth-order constants were fitted to the forces in small, randomly shaken supercells, in r²SCAN and in PBEsol. HSE06 has no fit of its own. It takes r²SCAN's, with the third order multiplied by 0.97, the ratio of the two methods' cubic forces in one shaken supercell.", "The conductivity is the lattice's alone, with three-phonon, four-phonon and natural isotope scattering, and is a mean over directions unless one is named. Relaxation times were summed over a mesh of 4,761 wavevectors, except in the three lowest branches, which our own script summed over 6,000 distinct ones that crowd towards Γ. There the three- and four-phonon rates are interpolated, with the three-phonon ones near Γ calculated on meshes two and four times as fine. For longer waves than were calculated, both are taken to fall as the square of the frequency. What the full solution of the Boltzmann equation adds to the relaxation times' result was taken from a mesh of 729 wavevectors, and the tunnelling between branches was added."], "known_error": "This method missed our pass mark against measurements at 300 K. For 11 impurities that give few free carriers, r²SCAN's added thermal resistivity is typically off by a factor of 1.6, either way, where the mark was 1.5. The worst three are off by 2.5 to 3, and the conductivity itself typically by 22%. Of 21 pairs of their samples that differ clearly, 15 are in the right order. A twelfth impurity gave no result. No oxide is in that check. It's much worse for dopants that give free carriers. For five in Si, 3C-SiC and GaN, the measured added resistivity is typically four times r²SCAN's, and can be far more, probably because the carriers' own scattering is left out. So these values aren't those of a crystal with that many free carriers. The change in the force constants is cut off beyond the nearest atoms, in every method alike. Against r²SCAN's own forces for a frozen sound wave, on ten dopants, that put the bonds' part of the scattering off by about 10% in the middle of the acoustic band, and by a typical factor of 1.5 (2.7 at worst) at the lowest frequencies tested, either way. Against published calculations of 12 defects, r²SCAN's added resistivity is within 40% for nine. For three shallow dopants it's about two to four times smaller than theirs, which we haven't explained."}, "results": {"r²SCAN": {"mean_conductivity_at_300_K_without_free_carriers_W_per_m_K": {"pure": 24.6, "1e17 per cm³": 24.6, "1e18 per cm³": 24.5, "1e19 per cm³": 23.6, "1e20 per cm³": 18.7, "1e21 per cm³": 9.97}, "defects_per_cm3_that_lower_it_by": {"a tenth": 2.8e+19, "half": 5.2e+20}, "with_1e20_defects_per_cm3": {"fall_at_300_K_percent": 24, "added_thermal_resistivity_at_300_K_m_K_per_kW": 13, "conductivity_at_300_K_with_part_of_the_scattering_W_per_m_K": {"the change of mass alone": 23.0, "the change of the bonds alone": 19.0}, "other_conductivities_W_per_m_K": {"across c, at 300 K": {"pure": 27.8, "with_defects": 20.5}, "along c, at 300 K": {"pure": 18.2, "with_defects": 15.1}, "at 200 K": {"pure": 43.5, "with_defects": 29.1}, "at 400 K": {"pure": 17.2, "with_defects": 14.0}, "at 600 K": {"pure": 10.6, "with_defects": 9.23}, "with boundaries that limit free paths to 20 nm, at 300 K": {"pure": 5.76, "with_defects": 4.74}, "with boundaries that limit free paths to 100 nm, at 300 K": {"pure": 10.4, "with_defects": 7.65}, "with boundaries that limit free paths to 1000 nm, at 300 K": {"pure": 17.0, "with_defects": 12.0}}, "below_which_half_of_the_heat_is_carried_by_relaxation_times_at_300_K": {"frequency_THz": {"pure": 1.7}, "free_path_nm": {"pure": 180}}, "mean_scattering_rates_of_phonons_at_300_K_per_ns": {"0.5 THz": {"by_the_defects": 0.068, "by_their_mass_alone": 0.0096, "by_their_bonds_alone": 0.058, "in_the_pure_crystal": 1.8}, "1 THz": {"by_the_defects": 1.2, "by_their_mass_alone": 0.14, "by_their_bonds_alone": 1.1, "in_the_pure_crystal": 8.0}, "1.5 THz": {"by_the_defects": 7.9, "by_their_mass_alone": 0.7, "by_their_bonds_alone": 7.4, "in_the_pure_crystal": 21}, "2 THz": {"by_the_defects": 22, "by_their_mass_alone": 1.4, "by_their_bonds_alone": 21, "in_the_pure_crystal": 37}, "3 THz": {"by_the_defects": 64, "by_their_mass_alone": 12, "by_their_bonds_alone": 61, "in_the_pure_crystal": 130}, "4 THz": {"by_the_defects": 93, "by_their_mass_alone": 26, "by_their_bonds_alone": 93, "in_the_pure_crystal": 170}}}, "lowest_resonance": {"frequency_THz": 2.4}, "the_guest's_neighbours": [{"to": "2 O", "distance_Å": 2.01, "stretching_constant_eV_per_Å2": 4.5}, {"to": "2 O", "distance_Å": 2.09, "stretching_constant_eV_per_Å2": 3.0}, {"to": "1 O", "distance_Å": 2.17, "stretching_constant_eV_per_Å2": 0.6}, {"to": "1 O", "stretching_constant_eV_per_Å2": 0.4}], "In's_neighbours_in_the_pure_crystal": [{"to": "6 O", "stretching_constant_eV_per_Å2": 4.3}], "principal_stiffnesses_against_moving_that_atom_alone_eV_per_Å2": {"Mg": [5.2, 13.2, 13.6], "In in the pure crystal": [10.3, 19.5, 19.5]}}, "HSE06": {"mean_conductivity_at_300_K_without_free_carriers_W_per_m_K": {"pure": 25.5, "1e17 per cm³": 25.5, "1e18 per cm³": 25.4, "1e19 per cm³": 24.5, "1e20 per cm³": 19.6, "1e21 per cm³": 10.7}, "defects_per_cm3_that_lower_it_by": {"a tenth": 3e+19, "half": 5.8e+20}, "with_1e20_defects_per_cm3": {"fall_at_300_K_percent": 23, "added_thermal_resistivity_at_300_K_m_K_per_kW": 12, "conductivity_at_300_K_with_part_of_the_scattering_W_per_m_K": {"the change of mass alone": 23.8, "the change of the bonds alone": 19.9}, "other_conductivities_W_per_m_K": {"across c, at 300 K": {"pure": 28.7, "with_defects": 21.5}, "along c, at 300 K": {"pure": 19.1, "with_defects": 16.0}, "at 200 K": {"pure": 44.8, "with_defects": 30.6}, "at 400 K": {"pure": 17.8, "with_defects": 14.6}, "at 600 K": {"pure": 11.0, "with_defects": 9.64}, "with boundaries that limit free paths to 20 nm, at 300 K": {"pure": 5.88, "with_defects": 4.84}, "with boundaries that limit free paths to 100 nm, at 300 K": {"pure": 10.7, "with_defects": 7.91}, "with boundaries that limit free paths to 1000 nm, at 300 K": {"pure": 17.4, "with_defects": 12.5}}, "below_which_half_of_the_heat_is_carried_by_relaxation_times_at_300_K": {"frequency_THz": {"pure": 1.7}, "free_path_nm": {"pure": 180}}, "mean_scattering_rates_of_phonons_at_300_K_per_ns": {"0.5 THz": {"by_the_defects": 0.054, "by_their_mass_alone": 0.0091, "by_their_bonds_alone": 0.045, "in_the_pure_crystal": 1.7}, "1 THz": {"by_the_defects": 0.93, "by_their_mass_alone": 0.14, "by_their_bonds_alone": 0.79, "in_the_pure_crystal": 8.2}, "1.5 THz": {"by_the_defects": 5.8, "by_their_mass_alone": 0.68, "by_their_bonds_alone": 5.3, "in_the_pure_crystal": 20}, "2 THz": {"by_the_defects": 15, "by_their_mass_alone": 1.5, "by_their_bonds_alone": 14, "in_the_pure_crystal": 35}, "3 THz": {"by_the_defects": 63, "by_their_mass_alone": 12, "by_their_bonds_alone": 62, "in_the_pure_crystal": 120}, "4 THz": {"by_the_defects": 98, "by_their_mass_alone": 26, "by_their_bonds_alone": 100, "in_the_pure_crystal": 170}}}, "lowest_resonance": {"frequency_THz": 2.6}, "the_guest's_neighbours": [{"to": "2 O", "distance_Å": 2.01, "stretching_constant_eV_per_Å2": 4.6}, {"to": "2 O", "distance_Å": 2.09, "stretching_constant_eV_per_Å2": 2.8}, {"to": "1 O", "stretching_constant_eV_per_Å2": 0.2}, {"to": "1 O", "distance_Å": 2.2, "stretching_constant_eV_per_Å2": -0.1}], "In's_neighbours_in_the_pure_crystal": [{"to": "6 O", "stretching_constant_eV_per_Å2": 4.1}], "principal_stiffnesses_against_moving_that_atom_alone_eV_per_Å2": {"Mg": [4.9, 13.1, 13.3], "In in the pure crystal": [10.3, 19.5, 19.5]}}, "PBEsol": {"mean_conductivity_at_300_K_without_free_carriers_W_per_m_K": {"pure": 23.3, "1e17 per cm³": 23.3, "1e18 per cm³": 23.2, "1e19 per cm³": 22.3, "1e20 per cm³": 17.6, "1e21 per cm³": 9.33}, "defects_per_cm3_that_lower_it_by": {"a tenth": 2.7e+19, "half": 5.1e+20}, "with_1e20_defects_per_cm3": {"fall_at_300_K_percent": 25, "added_thermal_resistivity_at_300_K_m_K_per_kW": 14, "conductivity_at_300_K_with_part_of_the_scattering_W_per_m_K": {"the change of mass alone": 21.8, "the change of the bonds alone": 17.9}, "other_conductivities_W_per_m_K": {"across c, at 300 K": {"pure": 26.2, "with_defects": 19.2}, "along c, at 300 K": {"pure": 17.5, "with_defects": 14.3}, "at 200 K": {"pure": 41.0, "with_defects": 27.2}, "at 400 K": {"pure": 16.3, "with_defects": 13.1}, "at 600 K": {"pure": 10.2, "with_defects": 8.81}, "with boundaries that limit free paths to 20 nm, at 300 K": {"pure": 5.48, "with_defects": 4.5}, "with boundaries that limit free paths to 100 nm, at 300 K": {"pure": 9.81, "with_defects": 7.21}, "with boundaries that limit free paths to 1000 nm, at 300 K": {"pure": 16.0, "with_defects": 11.3}}, "below_which_half_of_the_heat_is_carried_by_relaxation_times_at_300_K": {"frequency_THz": {"pure": 1.6}, "free_path_nm": {"pure": 190}}, "mean_scattering_rates_of_phonons_at_300_K_per_ns": {"0.5 THz": {"by_the_defects": 0.083, "by_their_mass_alone": 0.011, "by_their_bonds_alone": 0.072, "in_the_pure_crystal": 1.9}, "1 THz": {"by_the_defects": 1.5, "by_their_mass_alone": 0.16, "by_their_bonds_alone": 1.4, "in_the_pure_crystal": 8.4}, "1.5 THz": {"by_the_defects": 10, "by_their_mass_alone": 0.75, "by_their_bonds_alone": 9.9, "in_the_pure_crystal": 22}, "2 THz": {"by_the_defects": 31, "by_their_mass_alone": 1.5, "by_their_bonds_alone": 30, "in_the_pure_crystal": 40}, "3 THz": {"by_the_defects": 67, "by_their_mass_alone": 11, "by_their_bonds_alone": 62, "in_the_pure_crystal": 120}, "4 THz": {"by_the_defects": 83, "by_their_mass_alone": 25, "by_their_bonds_alone": 81, "in_the_pure_crystal": 190}}}, "lowest_resonance": {"frequency_THz": 2.3}, "the_guest's_neighbours": [{"to": "2 O", "distance_Å": 2.01, "stretching_constant_eV_per_Å2": 4.5}, {"to": "2 O", "distance_Å": 2.1, "stretching_constant_eV_per_Å2": 2.9}, {"to": "1 O", "stretching_constant_eV_per_Å2": 0.6}, {"to": "1 O", "stretching_constant_eV_per_Å2": 0.4}], "In's_neighbours_in_the_pure_crystal": [{"to": "6 O", "stretching_constant_eV_per_Å2": 4.1}], "principal_stiffnesses_against_moving_that_atom_alone_eV_per_Å2": {"Mg": [5.1, 12.3, 12.8], "In in the pure crystal": [9.7, 18.4, 18.4]}}}, "structure": {"host": {"cell_in_Å": {"r²SCAN": {"a": 3.317, "c": 25.809}, "HSE06": {"a": 3.313, "c": 25.837}, "PBEsol": {"a": 3.317, "c": 25.791}}, "sites_in_r²SCAN": [["Zn", "3a", 0.0, 0.0, -0.0004], ["In", "3a", 0.0, 0.0, 0.2153], ["Ga", "3a", 0.0, 0.0, 0.4313], ["O", "3a", 0.0, 0.0, 0.0973], ["O", "3a", 0.0, 0.0, 0.3548], ["O", "3a", 0.0, 0.0, 0.507], ["O", "3a", 0.0, 0.0, 0.9232]], "starting_structure": "a calculated one from the Materials Project"}, "the_guest's_place_in_r²SCAN_as_fractions_of_the_cell": [0.031, 0.015, 0.207], "nearby_atoms_in_r²SCAN_in_Å_from_the_guest_with_x_along_a_and_y_in_the_plane_of_a_and_b": [["Mg", 0.0, 0.0, 0.0], ["O", -0.13, 1.83, -0.83], ["O", 1.52, -1.03, -0.83], ["O", -1.45, 0.05, 1.5], ["O", -0.68, -1.28, 1.5], ["O", 1.54, 0.89, 1.24], ["O", -1.72, -1.0, -0.9], ["O", -0.07, -0.04, -2.83], ["In", 1.57, 2.8, 0.23], ["In", 3.21, -0.04, 0.23], ["Ga", -0.09, 1.87, -2.8], ["Ga", 1.57, -1.01, -2.8], ["In", 1.69, -2.95, 0.03], ["In", -1.71, 2.94, 0.03], ["In", -3.39, -0.14, 0.17], ["In", -1.81, -2.87, 0.17], ["Ga", -1.74, -1.01, -2.82]]}, "notes": {"on all the methods": ["These values are for this defect alone, spread at random, with no clusters or precipitates. The higher concentrations may be far more than the crystal can dissolve.", "A charged defect comes with free carriers or with other defects that balance its charge, and their own scattering is left out, as is any heat that carriers conduct. For a shallow dopant, the free carriers can scatter more than the dopant does.", "The charge's pull on the ions is included only within the supercell. In 16 tests in r²SCAN, carrying it on to 11 Å by Coulomb's law typically raised the added resistivity by about 10% (from −4 to +21%), so it's probably a little low here, unless other charges screen that pull. The rates at the lowest frequencies typically rose by half, and at most nearly threefold, while some others fell. In 56 more tests it moved the lowest resonance by over 10% in about a tenth, and at most by a factor of two.", "Spin–orbit coupling is left out.", "In r²SCAN, the added resistivity at 1e20 per cm³ changes by 0.21% without the finest mesh of wavevectors, by relaxation times, and by 1.3% if the second neighbours' own force constants come from the strain alone.", "The real material's atoms are disordered, which scatters phonons strongly. This ordered model conducts much better, so a defect lowers its conductivity by a larger share.", "The pure crystal's own force constants and scattering rates were calculated once beforehand, in 1,491 core-hours, which the runs below leave out.", "VASP prints its BRMIX warning once in a charged cell's first, rough run, since that starts from neutral atoms' density. That one is harmless."]}, "run_times": ["r²SCAN relaxation in VASP (63 atoms): 813 s on 16 vCPUs (AMD EPYC).", "r²SCAN force constants in VASP, 2 runs (63 atoms): 3,329 to 3,454 s each on 16 vCPUs (AMD EPYC).", "the change in the force constants, and the supercell's stability, 4 runs: 1 to 3 s each on 4 vCPUs (AMD EPYC, Intel Xeon).", "r²SCAN relaxation in VASP, 2 runs (175 atoms): 549 to 3,659 s each on 32 vCPUs (AMD EPYC).", "r²SCAN force constants in VASP, 8 runs (175 atoms): 2,817 to 4,763 s each on 32 vCPUs (AMD EPYC, Intel Xeon).", "the T-matrix, and the Boltzmann equation in phono3py, 3 runs: 211 to 265 s each on 16 vCPUs (AMD EPYC, Intel Xeon).", "the scattering's phase shifts, for any resonances, 3 runs: 75 to 95 s each on 16 vCPUs (AMD EPYC).", "HSE06 relaxation in VASP, 2 runs (63 atoms): 583 to 1,531 s each on 16 vCPUs (AMD EPYC, Intel Xeon).", "HSE06 force constants in VASP, 8 runs (63 atoms): 1,552 to 2,485 s each on 16 vCPUs (AMD EPYC, Intel Xeon).", "PBEsol relaxation in VASP (63 atoms): 184 s on 16 vCPUs (AMD EPYC).", "PBEsol force constants in VASP (63 atoms): 2,088 s on 16 vCPUs (AMD EPYC)."]}